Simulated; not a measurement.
{"formula": "FeV(P2O7)2", "space_group": "P1", "property": "a calculation that gave no result", "of": {"calculation": "a switching path"}, "method": {"name": "a switching path, for the crystal as relaxed in r²SCAN+U (U = 2.5 eV on Fe and 1 eV on V)", "program": "The DFT code for the ground state"}, "notes": ["The remaining notes are on the crystal's structure and ground state.", "In our tests on oxides, the gap in r²SCAN with a U missed measured ones by 0.5 eV on average, and was about as often too wide as too narrow.", "r²SCAN+U can choose the wrong magnetic order, or give one to a crystal that really has none."], "structure": {"cell": {"a": 4.811, "b": 6.958, "c": 7.948, "alpha": 89.51, "beta": 89.06, "gamma": 74.05}, "sites": [["Fe", "1a", -0.0037, 0.0012, 0.0007], ["V", "1a", 0.4274, 0.5402, 0.4986], ["P", "1a", 0.4546, 0.1588, 0.76], ["P", "1a", 0.6017, 0.7633, 0.1792], ["P", "1a", 0.8202, 0.7726, 0.6864], ["P", "1a", 0.9845, 0.3775, 0.2637], ["O", "1a", 0.0748, 0.1876, 0.168], ["O", "1a", 0.0661, 0.7096, 0.5561], ["O", "1a", 0.1824, 0.1034, 0.8024], ["O", "1a", 0.2477, 0.4401, 0.3229], ["O", "1a", 0.3655, 0.8015, 0.0536], ["O", "1a", 0.386, 0.3458, 0.6434], ["O", "1a", 0.4827, 0.7369, 0.3594], ["O", "1a", 0.6153, 0.6388, 0.6695], ["O", "1a", 0.6453, 0.9923, 0.6321], ["O", "1a", 0.6335, 0.183, 0.9068], ["O", "1a", 0.782, 0.3752, 0.4165], ["O", "1a", 0.781, 0.9078, 0.1866], ["O", "1a", 0.8077, 0.5438, 0.1395], ["O", "1a", 0.9242, 0.7759, 0.8615]], "relaxed_in": "r²SCAN+U (U = 2.5 eV on Fe and 1 eV on V)", "starting_structure": "a calculated one from the Materials Project"}, "ground_state": {"method": "r²SCAN+U", "program": "dft", "energy_above_hull_meV_per_atom": 27, "magnetic_order": "antiferromagnetic"}, "notes_on_the_results": {"notes": ["The polarisation would be the change from a reference, a non-polar structure halfway to the reversed crystal, and each near one that DFT was given couldn't be relaxed, or changed too far as it relaxed. The search went on to far references, which take a large shear, or a shift of over 1.2 Å for some atom or 0.56 Å as a root mean square. Their paths' values are printed only for comparison, since a real crystal may well not switch by so long a route. A far one, in space group P-1, lies 18.9 meV per atom above the crystal. Its unrelaxed path's barrier is 838 meV per atom, and it carries 50.0 μC/cm². A far one, in space group P-1, lies 96.4 meV per atom above the crystal. It gives no polarisation, since the moments change on the way to it. Of five far references that were found, DFT was given only the two that a learned potential, PET-OMat, chose after relaxing each itself. No value here is the potential's."]}, "run_times": {"this_calculation": ["r²SCAN+U relaxation, 6 runs (40 atoms, spin-polarised): from 27 s (24 k-points, 2 steps) to 3.5 min (24 k-points, 21 steps) on 16 vCPUs (AMD EPYC), summing to 10 min.", "r²SCAN+U single point, 4 runs (40 atoms, spin-polarised): from 37 s to 58 s (both of those: 90 k-points) on 16 vCPUs (AMD EPYC), summing to 3.1 min.", "The learned potential PET-OMat, screening of polarisation-switching paths (40 atoms, 5 paths): 69 s on 4 vCPUs (AMD EPYC).", "r²SCAN+U single point with band energies, 4 runs (40 atoms, spin-polarised): from 73 s (72 k-points, bands at 58 k-points) to 1.9 min (90 k-points, bands at 156 k-points) on 16 vCPUs (AMD EPYC), summing to 5.7 min.", "r²SCAN+U single point with Berry-phase polarisation, 30 runs (40 atoms, 48 k-points, spin-polarised): 30 to 63 s each on 16 vCPUs (AMD EPYC), summing to 21 min.", "Together these used 11 vCPU-hours."]}}